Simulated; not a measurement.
{"formula": "Y2Cu2B2CN", "space_group": "P4mm", "property": "Bader charges", "method": {"name": "r²SCAN, with Bader's analysis of the density", "program": "our DFT code", "known_error": "In our tests on over 100 crystals, our DFT code's and VASP's mean charges of an element differed by 0.01 e in the median, and by about 0.3 e at most, in perchlorates, where our DFT code's match a calculation with all the electrons."}, "notes": ["A Bader charge is not an oxidation state: in a salt it's usually smaller, and in an alloy it also counts how the atoms share the space.", "Our own script averages the atoms' charges, and gives any maximum of the density on a bond between two like atoms of a non-metal or metalloid to those atoms.", "Electrons between the atoms, as in an electride, count as an atom's unless the density has a maximum there."], "values": {"mean_charges_e": {"Y": 1.88, "Cu": -0.04, "B": 0.43, "C": -2.37, "N": -2.16}, "mean_basin_volumes_Å3": {"Y": 13.2, "Cu": 12.6, "B": 7.7, "C": 16.4, "N": 14.4}}, "structure": {"cell": {"a": 3.531, "c": 7.831}, "sites": [["Y", "1a", 0, 0, 0], ["Y", "1b", 0.5, 0.5, 0.3196], ["Cu", "2c", 0.5, 0, 0.669], ["B", "1a", 0, 0, 0.4932], ["B", "1b", 0.5, 0.5, 0.8399], ["C", "1a", 0, 0, 0.3068], ["N", "1b", 0.5, 0.5, 0.0216]], "relaxed_in": "r²SCAN", "starting_structure": "a calculated one from the Open Quantum Materials Database"}, "ground_state": {"method": "r²SCAN", "program": "our DFT code", "energy_above_hull_meV_per_atom": 65, "magnetic_order": "none"}, "run_times": {"this_property": ["Our DFT code, r²SCAN single point with Bader charges (8 atoms, 968 k-points): 16 s on 4 vCPUs (AMD EPYC)."]}}